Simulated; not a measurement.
{"formula": "CsCd2Cl5", "space_group": "Cmcm", "property": "refractive index and optical absorption", "method": {"name": "r²SCAN+rVV10 by independent particles, moved to HSE06's gap, without excitons, local fields, phonons or spin–orbit coupling", "program": "dft", "known_error": "In our tests on 54 crystals with direct gaps over 1.2 eV, it missed the refractive index measured below the gap by 3% on average, while Abbe numbers were about a quarter too high, and absorption near the edge was often only half the measured."}, "notes": ["The onsets rest on HSE06's gap, which is too narrow in such halides, and leave out excitons, which lower a real edge and so take back part of that error. In our tests on five, that gap lay from 1.5 eV under the measured edge of absorption to 0.3 above it.", "The remaining notes are on the crystal's structure and ground state.", "The gap of a halide in r²SCAN+rVV10 is typically 25 to 35% too narrow, by our tests."], "values": {"refractive_index_at_long_wavelengths": 1.8, "electronic_permittivity": 3.25, "refractive_index_at_589_nm": 1.84, "refractive_index_at_589_nm_by_polarisation": {"along a": 1.82, "along b": 1.84, "along c": 1.85}, "birefringence_at_long_wavelengths": 0.03, "birefringence_at_589_nm": 0.033, "abbe_number": 35, "onset_of_direct_absorption_at_1_per_μm_eV": 4.8, "onset_above_band_gap_eV": 0.55, "onset_of_direct_absorption_at_10_per_μm_eV": 5.4, "direct_absorption_at_589_nm_per_μm": 0, "efficiency_of_an_ideal_solar_cell_0.5_μm_thick_by_direct_absorption_percent": 0.0}, "structure": {"cell": {"a": 5.554, "b": 11.962, "c": 13.255}, "sites": [["Cs", "4c", 0, -0.0012, 0.25], ["Cd", "8f", 0, 0.3522, 0.0584], ["Cl", "4c", 0, 0.2886, 0.25], ["Cl", "8f", 0, 0.1593, 0.5284], ["Cl", "8f", 0, 0.4447, 0.6187]], "relaxed_in": "r²SCAN+rVV10", "starting_structure": "a calculated one from the Alexandria database"}, "ground_state": {"method": "r²SCAN+rVV10", "program": "dft", "energy_above_hull_meV_per_atom": 44, "magnetic_order": "none"}, "notes_on_the_results": {"notes": ["Every transition is moved up by 0.78 eV, which makes the least direct gap 4.37 eV, as in HSE06. The band gap in HSE06 is 4.25 eV, and without phonons nothing is absorbed between the two.", "The transition across r²SCAN+rVV10's least direct gap, at Γ, is weak: its Kane energy 2|p|²/m is 0.17 eV, as a mean over polarisations (0.00 along a, 0.00 along b and 0.50 along c). The first transition at that point whose mean Kane energy is 1 eV or more lies 0.44 eV higher.", "Direct absorption that is under 1 per μm, but can still matter in a thick piece, begins at the least direct gap of 4.37 eV.", "Some polarisation reaches 1 per μm at 4.75 eV, and at 4.83 eV all of them do, a spread of 0.09 eV. By axis, it is first reached at 4.80 eV along a, 4.83 eV along b and 4.75 eV along c.", "Up to 11 eV, the mean ε₂, smoothed by 0.1 eV, has peaks of 2.3 at 6.4 eV, 4.2 at 8.7 eV and 3.5 at 9.7 eV."]}, "run_times": {"this_property": ["HSE06 single point with band energies (16 atoms, 24 k-points, bands at 4 k-points): 46 s on 16 vCPUs (Intel Xeon).", "r²SCAN+rVV10 single point with independent-particle optics (16 atoms, 48 k-points, 24-point k-mesh for the optics, 163 bands, k·p interpolation between the k-points): 2.3 min on 4 vCPUs (Intel Xeon).", "r²SCAN+rVV10 single point with independent-particle optics (16 atoms, 48 k-points, 1 k-point for the optics, 39 empty bands): 68 s on 4 vCPUs (Intel Xeon).", "Together these used 26 vCPU-minutes."]}}